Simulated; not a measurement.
{"formula": "K2BaOsO5", "space_group": "Immm", "property": "Bader charges", "method": {"name": "r²SCAN, with Bader's analysis of the density", "program": "our DFT code", "known_error": "In our tests on over 100 crystals, our DFT code's and VASP's mean charges of an element differed by 0.01 e in the median, and by about 0.3 e at most, in perchlorates, where our DFT code's match a calculation with all the electrons."}, "notes": ["Sites are numbered by element in the order of the structure's list, and are given only where an element's atoms differ by 0.05 e or more.", "A Bader charge is not an oxidation state: in a salt it's usually smaller, and in an alloy it also counts how the atoms share the space.", "Our own script averages the atoms' charges, and gives any maximum of the density on a bond between two like atoms of a non-metal or metalloid to those atoms.", "The values leave out spin–orbit coupling.", "The remaining notes are on the crystal's structure and ground state.", "The magnetic orders were compared without spin–orbit coupling, which is strong on Os, and can change which is lowest.", "r²SCAN can choose the wrong magnetic order, or give one to a crystal that really has none."], "caution": "The crystal's structure or ground state is in some doubt; see the notes after the results.", "values": {"mean_charges_e": {"K": 0.84, "Ba": 1.61, "Os": 2.54, "O": -1.16}, "charges_of_unlike_sites_e": {"O1": -1.12, "O2": -1.17}, "mean_basin_volumes_Å3": {"K": 19.1, "Ba": 24.1, "Os": 9.8, "O": 14.2}}, "structure": {"cell": {"a": 3.883, "b": 5.896, "c": 12.534}, "sites": [["K", "4i", 0, 0, 0.2812], ["Ba", "2b", 0, 0.5, 0.5], ["Os", "2d", 0.5, 0, 0.5], ["O", "2c", 0.5, 0.5, 0], ["O", "8l", 0, 0.2688, 0.1069]], "relaxed_in": "r²SCAN", "starting_structure": "a calculated one from the Alexandria database"}, "ground_state": {"method": "r²SCAN", "program": "our DFT code", "energy_above_hull_meV_per_atom": 0, "magnetic_order": "antiferromagnetic"}, "notes_on_the_results": {"notes": ["The remaining notes are on the crystal's structure and ground state.", "Without a U, the gap in r²SCAN of a compound with moments on an open d shell can be several times too narrow."]}, "run_times": {"this_property": ["Our DFT code, r²SCAN single point with Bader charges (18 atoms, 135 k-points, spin-polarised): 21 s on 16 vCPUs (Intel Xeon)."]}}